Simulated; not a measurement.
{"formula": "Cs2RbNpBr6", "space_group": "P2_1/c", "property": "orbital make-up of the electronic states", "method": {"name": "r²SCAN+U (U = 1 eV on Np), with Löwdin's projections of the states", "program": "dft", "known_error": "We haven't tested it with a U on an f shell, and without a U another choice of orbitals often changes a share by 10 to 60% of itself, and typically moves a centre by 0.1 eV, or by 0.3 for an early metal's d and 0.7 for a metal's p."}, "notes": ["The DFT code projects the states on free atoms' orbitals, made orthogonal by Löwdin's method, and our own script averages over energy, so counts and shares are approximate.", "A shell's centre is the mean energy of the middle 80% of its filled states, over all its element's atoms, and its marks are the means around their 10% and 90% points. Its count includes its share of the bonds, so a formally empty shell has one too.", "Energies are from the valence-band top, and states are counted down to −12 eV, or −17 for Cs 5p, Rb 4p, Np 6d and Br 4p. A shell may have gaps between its marks, so its centre is a mean and needn't be a level. Weight in a distant band can pull a mark far out, and the centre too.", "The U lowers the filled states of the shell that it acts on and raises the empty ones, so these figures depend on its size.", "In reality the 5f states of Np are much changed by spin–orbit coupling and by correlation, which are left out, so their figures are only a rough guide.", "The shares of the highest filled and the lowest empty state are means over any states that are degenerate with them. Those within 0.3 eV can differ, since a flatter band nearby can outweigh that state.", "The rest of the states lies in shells that aren't named, such as most elements' outer s, or in no orbital, as between the atoms. Most metals' empty p shells aren't projected on, so their neighbours' counts and shares take in part of that weight.", "The empty d shell of Cs isn't projected on, so the other atoms' shares take in part of that weight.", "The d shell of Np is wide enough to take in part of the neighbours' states, so its weight in the filled states can be too high.", "These states are calculated without spin–orbit coupling, which would split Br 4p, Cs 5p and Rb 4p.", "The remaining notes are on the crystal's structure and ground state.", "The ground state's moments on neptunium are the spins alone, without the orbital moments that spin–orbit coupling brings. The real moments on neptunium, and their order, may be quite different, or they may vanish.", "With spin–orbit coupling a gap in r²SCAN+U is usually too narrow, so it needn't be nearer the real one than the gap without.", "r²SCAN+U can choose the wrong magnetic order, or give one to a crystal that really has none."], "caution": "The crystal's structure or ground state is in some doubt; see the notes after the results.", "values": {"filled_shells": {"Cs 5p": {"electrons_per_atom": 6.0, "centre_eV": -7.95, "lower_mark_eV": -8.0, "upper_mark_eV": -7.9}, "Rb 4p": {"electrons_per_atom": 6.0, "centre_eV": -10.47, "lower_mark_eV": -10.5, "upper_mark_eV": -10.5}, "Np 6d": {"electrons_per_atom": 1.7, "centre_eV": null, "lower_mark_eV": null, "upper_mark_eV": -2.6}, "Np 5f": {"electrons_per_atom": 4.2, "centre_eV": -0.31, "lower_mark_eV": -1.9, "upper_mark_eV": 0.0}, "Br 4p": {"electrons_per_atom": 5.6, "centre_eV": -2.29, "lower_mark_eV": -3.1, "upper_mark_eV": -1.7}}, "shares_within_0.3_eV_of_the_valence_band_top_percent": {"Np 5f": 88, "Br 4p": 11, "the rest": 1}, "shares_within_0.3_eV_of_the_conduction_band_bottom_percent": {"Np 5f": 96, "Br 4p": 3, "the rest": 2}, "shares_of_the_highest_filled_state_percent": {"Np 5f": 84, "Br 4p": 15, "the rest": 1}, "shares_of_the_lowest_empty_state_percent": {"Np 5f": 98, "Br 4p": 1, "the rest": 2}, "other_spins_edge_below_the_valence_band_top_eV": 1.64, "other_spins_edge_above_the_conduction_band_bottom_eV": 0.77, "top_and_bottom_have_opposite_spins": false}, "structure": {"cell": {"a": 8.236, "b": 8.867, "c": 14.587, "beta": 124.78}, "sites": [["Cs", "4e", 0.2777, 0.0734, 0.7512], ["Rb", "2a", 0, 0, 0], ["Np", "2d", 0.5, 0, 0.5], ["Br", "4e", 0.1692, 0.0341, 0.2686], ["Br", "4e", 0.2617, 0.6795, 0.0485], ["Br", "4e", 0.3802, 0.2211, 0.052]], "relaxed_in": "r²SCAN+U (U = 1 eV on Np)", "starting_structure": "a calculated one from the Alexandria database"}, "ground_state": {"method": "r²SCAN+U", "program": "dft", "energy_above_hull_meV_per_atom": 10, "magnetic_order": "ferromagnetic", "kind_of_order_is_decided_in_this_method": false}, "notes_on_the_results": {"notes": ["Part of Np 6d lies far down, among the s bands, which pull its lower mark down to −14.5 eV, and can pull its centre too, which comes out at −4.38 eV, so neither is given as a value.", "The highest energy at which Cs 5p holds most of the states is −7.90 eV, and the next band begins 4.25 eV above that. The highest energy at which Rb 4p holds most of the states is −10.45 eV, and the next band begins 2.45 eV above that.", "The remaining notes are on the crystal's structure and ground state.", "The magnetic order is undecided, since the lowest states are too close to rank with confidence. The spins lie 8.2 Å or more apart and hardly couple, so they would be paramagnetic at all but the lowest temperatures.", "The electrons with a U may settle in several states, and this is the lowest that a search found in this cell."]}, "run_times": {"this_property": ["r²SCAN+U single point with density of states (20 atoms, 3×3×3 k-mesh, 245-point k-mesh for the density of states, spin-polarised): 4.9 min on 16 vCPUs (Intel Xeon)."]}}